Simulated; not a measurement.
{"title": "The binding of Cu–O pairs in Mo", "host": {"structure": "body-centred cubic", "space_group": "Im-3m (229)", "sites_in_the_supercell": 108, "its_shortest_side_Å": 13.4}, "method": "Plane-wave PAW DFT in VASP 6.6.1, at 0 K and with no zero-point energy, in one periodic supercell of the ideal crystal. The learned potential PET-MAD proposed starts, and r²SCAN relaxed them. PBEsol and RPBE are single points on those structures, scaled to each one's own volume, and might themselves prefer others. All three share r²SCAN's corrections for a denser k-mesh and for elastic images. Relaxations were at a fixed lattice, at 420 eV on a 2×2×2 Γ-centred mesh. The pairs' began shaken, and any symmetry that they nearly ended with was then made exact. The guests' values are from final single points at 500 eV, on a 3×3×3 Γ-centred mesh, with Gaussian smearing of 0.2 eV extrapolated to none. The denser mesh is 5×5×5 Γ-centred, with r²SCAN's density held, so VASP warns of its stress and forces, which aren't used. The potential relaxed 37 placings of the pair, and r²SCAN 3 of those: the nearest few, and the potential's lowest. So a lower form, or a bound one further apart, can have been missed. Sites are compared without the correction for images, with a replaced atom going to the bulk. No run with a guest had spin.", "definitions": "A binding energy is the total energy of the two lone guests' cells, less that of the pair's cell and the perfect one, so it's positive where they attract. It's corrected for each cell's elastic energy with its periodic images, by point dipoles in an anisotropic continuum, from r²SCAN's stresses and stiffness in all three methods. Each guest is on the site that r²SCAN found lowest for it alone, of those listed as tried, and may shift in a pair. Only the lowest place of each sort is given, and another, such as a second kind of void, can lie within 0.03 eV. The host lacks only the atoms that the guests replace. No further vacancy, antisite or third guest takes part, and nothing precipitates, though any of those may lie far lower. Spins are collinear, with no spin–orbit coupling. A relaxation volume is that by which the free crystal would swell, and a moment is that in the atom's own sphere. A guest's neighbours are the host's atoms up to 0.35 Å beyond its nearest. A lone guest's offset of under 0.1 Å from its site may only be left from a shaken start.", "lab_check": "Pairs of a substitutional and an interstitial guest missed our mark against measurements. For O with Ti, V and Ta in Nb, r²SCAN binds too weakly by 0.19, 0.14 and 0.24 eV (27, 25 and 80%), so its mean error is 37% of their mean binding, where the mark was 30%. The signs and the order are right. Those measurements (Lauf and Altstetter, Acta Metall. 27, 1979) rest on a model of trapping in alloys of a few per cent. No other host, and no interstitial but O, was checked.", "known_errors": "The cell's size is probably the largest error. Going from 108 to 256 atoms moved r²SCAN's binding energy of the closest pair by 0.004 eV (2%) for Al–Al in Cu and 0.005 (10%) for Cu–Cu in Al, but by 0.08 (48%) for Ti–O in Al, whose greatest fell by 0.06 (60%). So one of under about 0.1 eV may be the cell's, even where the methods agree. Relaxing at the coarser settings can leave 0.02 eV, which is 20% of a weak binding of 0.1 eV. In five cases, denser meshes moved r²SCAN's by up to 0.024 eV (at most 14% of a case's largest), and the other two methods', with the shared correction, by up to 0.04 (at most 42%). In two, a higher cutoff with harder datasets moved them by up to 0.008 eV (5%). Those tests moved a lone guest's relaxation volume by up to 1.3 Å³ (20%). A harder search with the same potential, from another seed, found no lower pair in 6 of 6 cases. All these tests were in Al or Cu, but for one of the self-consistent mesh in Mo. Halving the smearing moves a binding energy by 0.005 eV on average (5% of a weak one), and by up to 0.025. No second code has repeated these values.", "host's_volume_per_atom_Å³": {"r²SCAN": 15.7, "PBEsol": 15.36, "RPBE": 16.04}, "lone_guests_in_r²SCAN": {"Cu": {"site": "in place of Mo", "neighbours_Å": "8 Mo at 2.75", "off_its_site_Å": 0.0, "Bader_charge": -0.39, "relaxation_volume_Å³": -3.0, "principal_elastic_dipoles_eV": [-5.0, -5.0, -5.0]}, "O": {"site": "between the sites", "other_sites_tried_eV_above_it": {"off-centre in a vacancy of Mo": 0.35}, "neighbours_Å": "2 Mo at 1.94, 2 Mo at 2.22, 2 Mo at 2.28", "Bader_charge": -1.28, "relaxation_volume_Å³": 8.8, "principal_elastic_dipoles_eV": [8.1, 8.1, 28.9]}}, "pairs": [{"distance_Å": 1.96, "binding_energy_eV": {"r²SCAN": 1.046, "PBEsol": 1.009, "RPBE": 0.873}, "of_which_the_corrections_eV": {"for_images": -0.03, "to_the_densest_mesh": -0.009}, "r²SCAN": {"shared_neighbours": 0, "change_in_relaxation_volume_Å³": -2.1, "host's_largest_move_Å": 0.27, "Cu": {"neighbours_Å": "4 Mo at 2.55, 1 Mo at 2.64", "off_its_site_Å": 0.51, "Bader_charge": -0.22}, "O": {"neighbours_Å": "1 Mo at 1.97, 4 Mo at 2.21", "Bader_charge": -1.25}}}, {"distance_Å": 2.66, "binding_energy_eV": {"r²SCAN": 0.514, "PBEsol": 0.501, "RPBE": 0.51}, "of_which_the_corrections_eV": {"for_images": -0.015, "to_the_densest_mesh": 0.018}, "r²SCAN": {"shared_neighbours": 0, "change_in_relaxation_volume_Å³": 0.8, "host's_largest_move_Å": 0.34, "Cu": {"neighbours_Å": "2 Mo at 2.62, 4 Mo at 2.76, 2 Mo at 2.96", "off_its_site_Å": 0.2, "Bader_charge": -0.33}, "O": {"neighbours_Å": "2 Mo at 1.93, 1 Mo at 2.06, 2 Mo at 2.22", "Bader_charge": -1.25}}}], "greatest_binding_energy_of_these_eV": {"r²SCAN": 1.046, "PBEsol": 1.009, "RPBE": 0.873}, "the_methods'_agreement": {"the_closest_form": "attracts in r²SCAN, PBEsol and RPBE", "each_method's_lowest_form": "attracts in r²SCAN, PBEsol and RPBE", "methods_that_prefer_another_form_than_r²SCAN's_by_over_0.02_eV": "none"}, "pairing_constant": {"about": "The number of pairs over the product of the lone guests' numbers, all three counted per host atom, in a dilute solution at equilibrium. It's summed over the listed forms that bind, each by its number of orientations, and has no vibrational or magnetic entropy, so it's good only to an order of magnitude at best. It's less sure where a lone guest rattles on its site, as F does in Cu, whose 24 orientations could as well count as one. The guests may not move fast enough to reach it.", "log10_at_100_°C": {"r²SCAN": 14.4, "PBEsol": 13.9, "RPBE": 12.1}, "log10_at_400_°C": {"r²SCAN": 8.1, "PBEsol": 7.9, "RPBE": 6.8}}, "atoms_near_r²SCAN's_lowest_pair_Å": "Cu 0.00 0.00 0.00; O 0.00 -1.96 0.00; Mo 0.00 -3.93 0.00; Mo -1.56 -2.06 1.56; Mo 1.56 -2.06 -1.56; Mo 1.56 -2.06 1.56; Mo -1.56 -2.06 -1.56; Mo 1.62 1.11 1.62; Mo -1.62 1.11 1.62; Mo -1.62 1.11 -1.62; Mo 1.62 1.11 -1.62; Mo 0.00 2.64 0.00; Mo 3.15 -0.48 0.00; Mo -3.15 -0.48 0.00; Mo 0.00 -0.48 3.15; Mo 0.00 -0.48 -3.15", "doubts": ["Some of these results are doubtful; see the notes after them."], "notes_on_the_results": {"doubts": ["r²SCAN's binding energy is still +0.51 eV in the farthest form, so further shells, and the guests' periodic images, may matter too."]}, "run_times": ["a reference's energy against its size, by r²SCAN in VASP (1 atoms): 62 s on 32 vCPUs (AMD EPYC).", "a reference's energy against its size, by PBEsol in VASP (1 atoms): 46 s on 32 vCPUs (AMD EPYC).", "a reference's energy against its size, by RPBE in VASP (1 atoms): 48 s on 32 vCPUs (AMD EPYC).", "a relaxation by r²SCAN at the quick settings, in VASP, 9 runs (108 to 109 atoms): 2,053 to 39,574 s each on 32 vCPUs (AMD EPYC, Intel Xeon).", "the strained host, for its stiffness, by r²SCAN in VASP, 6 runs (1 atoms): 311 to 1,766 s each on 32 vCPUs (AMD EPYC).", "tests of the perfect cell for a distortion and a moment, by r²SCAN in VASP (108 atoms): 12,443 s on 32 vCPUs (AMD EPYC).", "a single point by r²SCAN at the final settings, and on a denser mesh with its density held, in VASP, 7 runs (108 to 109 atoms): 3,865 to 23,558 s each on 32 vCPUs (AMD EPYC, Intel Xeon).", "a search with the learned potential PET-MAD, 6 runs: 21 to 233 s each on 8 vCPUs (AMD EPYC, Intel Xeon).", "a single point by PBEsol at the final settings, in VASP, 5 runs (108 to 109 atoms): 833 to 3,242 s each on 32 vCPUs (AMD EPYC, Intel Xeon).", "a single point by RPBE at the final settings, in VASP, 5 runs (108 to 109 atoms): 1,739 to 3,172 s each on 32 vCPUs (AMD EPYC)."]}